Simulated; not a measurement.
{"formula": "Zr2VIr3", "space_group": "P6_3/mmc", "property": "optical response and colour of a metal", "method": {"name": "r²SCAN", "program": "dft", "known_error": "In our tests on 21 metals, its reflectance near 633 nm missed the measured one by 4 percentage points in the median, but by 19 to 28 in copper, TiN and AuAl₂, and in an earlier test by 38 in VN."}, "notes": ["The spectrum is that of independent particles, without local fields or spin–orbit coupling. The free electrons' damping isn't calculated, but taken as 0.1 eV. The transitions between bands are smeared by 0.1 eV, and their lifetimes, which would smooth peaks and dips, are left out.", "A reflectance is a flat surface's at normal incidence, and the colour is that of its mirror reflection in daylight. They and ε are means over polarisations. The film is free-standing and has that mean ε, and the sunlight is AM1.5G. The sphere is far smaller than the wavelength, and a value for a range is a mean over photon energy.", "The lowest plasmon is taken as the first energy at which ε₁ rises through zero with an ε₂ under 2, or under 5 if that zero is sharp. The strongest peak of energy loss can lie far higher. Over 8 eV ε₁ often grazes zero, so the plasmon can be many eV wide, and another zero could have counted. Its energy hasn't been tested against measurement."], "values": {"unscreened_plasma_energy_of_free_electrons_eV": 3.11, "least_unscreened_plasma_energy_over_polarisations_eV": 2.5, "polarisation_of_plasmon_and_onset": "along c", "lowest_plasmon_eV": 16.34, "interband_onset_eV": null, "reflectance_percent": {"450 nm": 59, "550 nm": 60, "633 nm": 61, "650 nm": 61}, "permittivity_at_633_nm": {"ε1": 2.3, "ε2": 35}, "interband_ε2": {"0.5 eV": 71, "0.75 eV": 41, "1 eV": 34, "1.25 eV": 33, "1.5 eV": 38, "2 eV": 34, "3 eV": 23, "5 eV": 12}, "colour_CIELAB": {"L*": 82, "a*": 2, "b*": 1, "C*": 2}, "sunlight_absorbed_by_an_opaque_piece_percent": 39, "daylight_through_a_10_nm_film_percent": 14, "width_of_hyperbolic_range_eV": 0.0, "absorption_of_a_small_sphere_in_water_um2_per_um3": {"400 to 700 nm": 9.7, "700 to 1350 nm": 3.3}, "mean_interband_ε2_from_800_to_2500_nm": 39}, "structure": {"cell": {"a": 5.359, "c": 7.981}, "sites": [["Zr", "4f", "1/3", "2/3", 0.0586], ["V", "2a", 0, 0, 0], ["Ir", "6h", 0.8312, 0.6624, 0.25]], "relaxed_in": "r²SCAN", "starting_structure": "a guess, made by putting other elements into another crystal's structure, and relaxing or resizing it with learned potentials"}, "ground_state": {"method": "r²SCAN", "program": "dft", "energy_above_hull_meV_per_atom": 0, "magnetic_order": "none"}, "notes_on_the_results": {"notes": ["The free electrons' plasma energy is 3.11 eV (2.5 across c and 4.0 along c). The plasmon is given for light polarised along c, where the crystal conducts best. That polarisation's ε₁ first rises through zero at 1.35 eV, but with an ε₂ of 30 that is too damped to count as a plasmon. The lowest zero that is sharp, or has little loss, is the plasmon at 16.34 eV.", "For light polarised along c, the ε₂ of the transitions between bands is already over 1 at 0.3 eV, the lowest energy that is looked at, so no onset is given. A clear window, in which it stays under 1 just above the plasmon, is looked for only where the plasmon lies under 5 eV.", "The absorption of a small sphere of it in water has no strong, clear peak between 0.5 and 5 eV, but rises to 46 μm² per μm³ by 5 eV. The sphere's plasmon needs ε₁ near −3.5 and a small ε₂.", "From 0.71 eV to 1.35 eV, ε₁ is negative for one polarisation and positive for another, and that is the widest of several such stretches. But to count as hyperbolic it has to be larger in size than ε₂ in both, and no such range is 0.05 eV wide. Within that stretch it comes nearest at 0.88 eV, where ε is 15 + 32i across c and −20 + 47i along c."]}, "run_times": {"this_property": ["r²SCAN single point with independent-particle optics (12 atoms, 384 k-points, 210 bands, k·p interpolation between the k-points): 2.8 min on 4 vCPUs (Intel Xeon)."]}}